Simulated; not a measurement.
{"formula": "RuIr2Te6", "space_group": "C2/m", "property": "Mössbauer parameters", "of": {"nucleus": "99Ru"}, "method": {"name": "r²SCAN", "program": "dft", "known_error": "In our tests its isomer shifts missed 11 measured ones by 0.06 mm/s on average, of a range of 1.9."}, "notes": ["The parameters are for atoms at rest. Velocities are for the γ ray of 89.4 keV. The coupling is eQVzz, for the excited level's tabulated quadrupole moment Q of +231 mb (Stone, IAEA, INDC(NDS)-0833, 2021).", "The isomer shift is against Ru metal, from the density at the nucleus by a straight line that is fitted to the measured shifts of 11 sites. Four of those are complex ions, which we calculated in salts of our own choice. We haven't compared this nucleus's calculated couplings with measured ones.", "Spin–orbit coupling is left out, which can move the gradients at and beside Ir and Te. In our tests it moved some heavy elements' by next to nothing, and Bi's in Bi₂Se₃ by over half."], "caution": "The crystal's structure or ground state is in some doubt; see the notes after the results.", "values": {"sites": {"Ru": {"isomer_shift_mm_per_s": -0.56, "quadrupole_coupling_mm_per_s": -0.27, "Vzz_1e21_V_per_m2": -3.47, "asymmetry": 0.22, "Vzz_axis": "along b"}}}, "structure": {"cell": {"a": 19.938, "b": 4.027, "c": 5.388, "beta": 91}, "sites": [["Ru", "2a", 0, 0, 0], ["Ir", "4i", 0.3409, 0, 0.4878], ["Te", "4i", 0.1191, 0, 0.7898], ["Te", "4i", 0.2157, 0, 0.2636], ["Te", "4i", 0.4573, 0, 0.7185]], "relaxed_in": "r²SCAN", "starting_structure": "a calculated one, made by putting other elements into a structure from the Materials Project or the Crystallography Open Database and relaxing it with the learned potential PET-OMat"}, "ground_state": {"method": "r²SCAN", "program": "dft", "energy_above_hull_meV_per_atom": 16, "magnetic_order": "none"}, "notes_on_the_results": {"notes": ["By Löwdin's projections, Ru's d orbitals hold 7.57 electrons, and dxy + dx²−y² − (dxz + dyz)/2 − dz² is −0.04, with z along the axis of Vzz. These counts move charge from anions to cations, so they compare only between sites with like neighbours, and to about 0.03 electron. A positive imbalance makes Vzz more positive, but uneven p orbitals, which aren't counted, often outweigh it.", "The remaining notes are on the crystal's structure and ground state.", "The ground state's bands, in r²SCAN, touch or overlap only slightly, and that functional can close a real gap."]}, "run_times": {"this_property": ["r²SCAN single point with electric field gradients, 2 runs (9 atoms): 24 s (960 k-points) and 39 s (1,980 k-points) on 16 vCPUs (AMD EPYC).", "r²SCAN single point (9 atoms, 384 k-points): 14 s on 16 vCPUs (AMD EPYC).", "Together these used 21 vCPU-minutes."]}}